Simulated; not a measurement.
{"series": "surface segregation, as the cover changes (dopant: Ge; crystal: Si; face: (001)-2×1; strain: strained by +3.0% in its plane)", "what_changes": "the cover", "about": "These values are gathered from the members' own records, and the series may have further members that aren't given here. A pair of members is compared in the methods that have both. The methods disagree on it if two put it in opposite orders, each by more than any stated margin, and it's otherwise too close to tell if one is within that margin. Signs are counted likewise. A percentage is null where the mean size is within the margin. Agreement between methods doesn't show that they're right.", "quantities": [{"quantity": "the segregation energy from a deep layer to the lowest site in the outermost layer of the atoms that it replaces, with any cover left in place, in eV", "methods_and_checks": ["Plane-wave PAW DFT on slabs in the DFT code, with no zero-point terms. The structures were relaxed with r²SCAN+rVV10, and any other method is a single point on those. This sort of step missed our check against measurements. Against 6 measured segregation enthalpies on Si(001) and Ge(001), r²SCAN+rVV10 was off by 0.29 eV on average (53% of their mean size), and too low in 4. On the same structures the error was 0.30 eV (53%) in HSE06-D3(BJ), 0.26 eV (47%) in rev-vdW-DF2, 0.28 eV (51%) in RPBE. Of 9 differences over 0.3 eV between those cases, r²SCAN+rVV10 had the right sign in 8, and was off by 0.39 eV (72%) on average. The references are all one laboratory's, from growth that may not have reached equilibrium, and no compound was checked. RPBE has no dispersion term, so can put a state that dispersion binds, as it does a large adsorbed molecule, far too high. The methods' agreement is therefore also counted without it. "], "members": [{"member": "H", "r²SCAN+rVV10": 0.11, "HSE06-D3(BJ)": 0.1, "rev-vdW-DF2": 0.1, "RPBE": 0.09}, {"member": "none", "r²SCAN+rVV10": -0.29, "HSE06-D3(BJ)": -0.28, "rev-vdW-DF2": -0.38, "RPBE": -0.4}], "agreement": {"margin": 0.03, "all methods but RPBE": {"on_each_member's_sign": {"agree": 2, "disagree": 0}, "on_each_pair's_order": {"agree": 1, "disagree": 0}}, "all methods": {"on_each_member's_sign": {"agree": 2, "disagree": 0}, "on_each_pair's_order": {"agree": 1, "disagree": 0}}, "HSE06-D3(BJ) against r²SCAN+rVV10": {"on_each_member's_sign": {"agree": 2, "disagree": 0}, "on_each_pair's_order": {"agree": 1, "disagree": 0}, "mean_difference": 0.0, "mean_absolute_difference_as_percent_of_the_mean_size": 5.0, "mean_absolute_difference_in_changes_between_members_as_percent_of_their_mean_size": 5.0}, "rev-vdW-DF2 against r²SCAN+rVV10": {"on_each_member's_sign": {"agree": 2, "disagree": 0}, "on_each_pair's_order": {"agree": 1, "disagree": 0}, "mean_difference": -0.05, "mean_absolute_difference_as_percent_of_the_mean_size": 25.0, "mean_absolute_difference_in_changes_between_members_as_percent_of_their_mean_size": 20.0}, "RPBE against r²SCAN+rVV10": {"on_each_member's_sign": {"agree": 2, "disagree": 0}, "on_each_pair's_order": {"agree": 1, "disagree": 0}, "mean_difference": -0.065, "mean_absolute_difference_as_percent_of_the_mean_size": 32.5, "mean_absolute_difference_in_changes_between_members_as_percent_of_their_mean_size": 22.5}}}, {"quantity": "the segregation energy from a deep layer to the lowest site in the second outermost layer of the atoms that it replaces, with any cover left in place, in eV", "methods_and_checks": ["Plane-wave PAW DFT on slabs in the DFT code, with no zero-point terms. The structures were relaxed with r²SCAN+rVV10, and any other method is a single point on those. This sort of step missed our check against measurements. Against 6 measured segregation enthalpies on Si(001) and Ge(001), r²SCAN+rVV10 was off by 0.29 eV on average (53% of their mean size), and too low in 4. On the same structures the error was 0.30 eV (53%) in HSE06-D3(BJ), 0.26 eV (47%) in rev-vdW-DF2, 0.28 eV (51%) in RPBE. Of 9 differences over 0.3 eV between those cases, r²SCAN+rVV10 had the right sign in 8, and was off by 0.39 eV (72%) on average. The references are all one laboratory's, from growth that may not have reached equilibrium, and no compound was checked. RPBE has no dispersion term, so can put a state that dispersion binds, as it does a large adsorbed molecule, far too high. The methods' agreement is therefore also counted without it. "], "members": [{"member": "H", "r²SCAN+rVV10": -0.02, "HSE06-D3(BJ)": -0.02, "rev-vdW-DF2": -0.03, "RPBE": -0.02}, {"member": "none", "r²SCAN+rVV10": -0.04, "HSE06-D3(BJ)": 0.0, "rev-vdW-DF2": -0.06, "RPBE": 0.0}], "agreement": {"margin": 0.03, "all methods but RPBE": {"on_each_member's_sign": {"agree": 0, "disagree": 0, "too_close_to_tell": 2}, "on_each_pair's_order": {"agree": 0, "disagree": 0, "too_close_to_tell": 1}}, "all methods": {"on_each_member's_sign": {"agree": 0, "disagree": 0, "too_close_to_tell": 2}, "on_each_pair's_order": {"agree": 0, "disagree": 0, "too_close_to_tell": 1}}, "HSE06-D3(BJ) against r²SCAN+rVV10": {"on_each_member's_sign": {"agree": 0, "disagree": 0, "too_close_to_tell": 2}, "on_each_pair's_order": {"agree": 0, "disagree": 0, "too_close_to_tell": 1}, "mean_difference": 0.02, "mean_absolute_difference_as_percent_of_the_mean_size": null, "mean_absolute_difference_in_changes_between_members_as_percent_of_their_mean_size": null}, "rev-vdW-DF2 against r²SCAN+rVV10": {"on_each_member's_sign": {"agree": 1, "disagree": 0, "too_close_to_tell": 1}, "on_each_pair's_order": {"agree": 0, "disagree": 0, "too_close_to_tell": 1}, "mean_difference": -0.015, "mean_absolute_difference_as_percent_of_the_mean_size": null, "mean_absolute_difference_in_changes_between_members_as_percent_of_their_mean_size": null}, "RPBE against r²SCAN+rVV10": {"on_each_member's_sign": {"agree": 0, "disagree": 0, "too_close_to_tell": 2}, "on_each_pair's_order": {"agree": 0, "disagree": 0, "too_close_to_tell": 1}, "mean_difference": 0.02, "mean_absolute_difference_as_percent_of_the_mean_size": null, "mean_absolute_difference_in_changes_between_members_as_percent_of_their_mean_size": null}}}]}